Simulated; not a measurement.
{"formula": "La2Pd4Zn3Ge", "space_group": "P-4m2", "property": "relaxed structure and formation energy", "method": {"name": "r²SCAN", "program": "dft", "known_error": "On alloys and other crystals with few anions or none in our tests, it missed measured formation enthalpies by 0.05 eV per atom and volumes by 1.5% on average. Its competing phases and elements may have used any of our builds. Put on one zero, their energies agreed within 0.13 meV per atom in nine of ten, but about one magnetic run in fifty ended in another state."}, "notes": ["A learned potential took the relaxation's first steps, and DFT finished it. No distortion of lower symmetry was looked for, except any that an order of spins or orbitals brings, so the crystal may be unstable against one.", "The hull is built from a list of measured and predicted phases of these elements, in the same method. Most of those were relaxed by a learned potential and then loosely by DFT, which in a few left the potential's cell as it was.", "In our tests the cohesive energies of 22 transition metals missed by 0.4 eV per atom on average, and a compound carries its elements' errors in proportion.", "The states at the Fermi level are averaged over about 0.1 eV.", "A label such as Pd1 counts that element's sites, in the structure's order.", "Our list of phases has no other structure of this formula, so none was compared."], "caution": "Some of these results are doubtful; see the notes after them.", "structure": {"cell": {"a": 4.502, "c": 9.599}, "sites": [["La", "2g", 0, 0.5, 0.2439], ["Pd", "1a", 0, 0, 0], ["Pd", "1b", 0.5, 0.5, 0], ["Pd", "2g", 0, 0.5, 0.6176], ["Zn", "1c", 0.5, 0.5, 0.5], ["Zn", "2g", 0, 0.5, 0.8775], ["Ge", "1d", 0, 0, 0.5]], "relaxed_in": "r²SCAN", "before_relaxation": {"source": "a calculated one from the Alexandria database", "space_group": "P-4m2", "cell": {"a": 4.546, "c": 9.636}, "sites": [["La", "2g", 0, 0.5, 0.2431], ["Pd", "1a", 0, 0, 0], ["Pd", "1b", 0.5, 0.5, 0], ["Pd", "2g", 0, 0.5, 0.6163], ["Zn", "1c", 0.5, 0.5, 0.5], ["Zn", "2g", 0, 0.5, 0.8763], ["Ge", "1d", 0, 0, 0.5]]}}, "values": {"formation_energy_eV_per_atom": -0.721, "energy_above_hull_meV_per_atom": 53, "cohesive_energy_eV_per_atom": 3.98, "band_gap_eV": 0.0, "states_at_fermi_level_per_eV_per_atom": 0.49, "unenhanced_sommerfeld_coefficient_mJ_per_K2_per_mol_of_atoms": 1.14, "density_g_per_cm3": 8.3, "volume_Å3_per_atom": 19.46, "magnetic_order": "none", "dimensions_of_bonding": 3, "is_polar": false, "nearest_neighbours_Å": {"Pd–Zn": 2.49, "Pd–Ge": 2.52, "La–Pd": 3.25}, "neighbours": {"La": "9 Pd (4 at 3.25, 4 at 3.45 and 1 at 3.59 Å), 7 Zn (2 at 3.33, 4 at 3.39 and 1 at 3.52 Å) and 2 Ge at 3.33 Å", "Pd1 and Pd2": "4 Zn at 2.54 Å, 4 Pd at 3.18 Å and 4 La at 3.25 Å", "Pd3": "3 Zn (1 at 2.49 and 2 at 2.52 Å), 2 Ge at 2.52 Å and 5 La (4 at 3.45 and 1 at 3.59 Å)", "Zn1": "4 Pd at 2.52 Å, 4 Ge at 3.18 Å and 4 La at 3.33 Å", "Zn2": "5 Pd (1 at 2.49 and 4 at 2.54 Å) and 5 La (4 at 3.39 and 1 at 3.52 Å)", "Ge": "4 Pd at 2.52 Å, 4 Zn at 3.18 Å and 4 La at 3.33 Å"}, "shortest_distances_of_other_pairs_Å": {"Zn–Zn": 3.96}, "lowest_mixture_of_other_formulas": [{"formula": "LaPd2Zn3", "space_group": "P6/mmm", "share_of_atoms": 0.36, "formation_energy_eV_per_atom": -0.64, "structure_is_by_analogy": true}, {"formula": "LaPdGe", "space_group": "Pnma", "share_of_atoms": 0.3, "formation_energy_eV_per_atom": -1.019, "structure_is_by_analogy": true}, {"formula": "PdZn", "space_group": "P4/mmm", "share_of_atoms": 0.187, "formation_energy_eV_per_atom": -0.596, "structure_is_from": "the Materials Project"}, {"formula": "La6Pd13Zn4", "space_group": "Im-3m", "share_of_atoms": 0.153, "formation_energy_eV_per_atom": -0.825, "structure_is_from": "the Materials Project"}], "energy_above_that_mixture_meV_per_atom": 53}, "notes_on_the_results": {"notes": ["In a separate calculation of its elastic constants at 0 K, a strain lowered the structure's energy, so it came out mechanically unstable. These values are for it undistorted.", "The formation energy is relative to double hcp La, fcc Pd (ferromagnetic in r²SCAN, unlike the real metal; the moments lower that metal by about 10 meV per Pd atom), hcp Zn and diamond Ge.", "No lower state came from starting with parallel or opposed spins."]}, "run_times": {"relaxation_and_ground_state": ["The learned potential PET-MAD, first guess at the structure, which DFT may not use (10 atoms): 11 s on 4 vCPUs (AMD EPYC).", "r²SCAN single point, 8 runs (10 atoms): from 16 s (192 k-points, light settings) to 48 s (192 k-points, spin-polarised, light settings) on 4 vCPUs (AMD EPYC), summing to 3.6 min.", "r²SCAN single point, 4 runs (20 atoms, spin-polarised, light settings): from 15 s (98 k-points) to 33 s (96 k-points) on 16 vCPUs (AMD EPYC), summing to 90 s.", "r²SCAN relaxation (10 atoms, 196 k-points, 6 steps): 40 s on 4 vCPUs (AMD EPYC).", "r²SCAN single point with band energies (10 atoms, 216 k-points, bands at 126 k-points): 16 s on 16 vCPUs (AMD EPYC).", "Together these used 46 vCPU-minutes."]}}